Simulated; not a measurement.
{"stack_from_the_bottom_up": "Al-terminated CuAl2(110) | about 3 N atoms per nm² | Al2-terminated CuAl2(110)", "subject": "The electrical resistance and the adhesion of a join that holds foreign atoms, such as an etch, a precursor or the air leaves, as at the floor of a via in a chip's wiring.", "series": ["Conductors on both sides of about 3 N atoms per nm² (what changes is the conductor)", "N between two crystals of Al-terminated CuAl2(110) (what changes is its amount)", "About 3 foreign atoms per nm² between two crystals of Al-terminated CuAl2(110) (what changes is their element)"], "method": {"structure": "Plane-wave PAW r²SCAN in our DFT code, at 0 K, with a smooth cutoff centred on 510 eV and no spin–orbit coupling. The slab has 104 atoms and 61 Å², with vacuum beyond it and a dipole correction. Its crystals share one plane lattice, at which each bulk was relaxed along the normal. Each lead's outer planes keep that bulk's spacing, and the upper ones move as one block. The rest was relaxed with 12 k-points in the plane and 0.2 eV of Gaussian smearing, without spin.", "search": "The learned potentials PET-MAD-XS and PET-MAD proposed forms, in 720 relaxations and short anneals. Those varied each crystal's translation and twin, the foreign atoms' places, those of a compound's unlike atoms, and the number of each lead's atoms at its face (by whole formula units), which come from or go to its bulk. 4 of 4 independent searches ended within 0.01 J/m² of PET-MAD's lowest. r²SCAN relaxed 13 forms, and the lowest that kept both leads' crystals whole is given. The faces, their orientation and the repeat were chosen, and the foreign atoms were kept at the join and from forming a gas's molecules, so their loss wasn't tried.", "resistance": "Landauer transmission at zero bias between two semi-infinite perfect crystals, from plane-wave PAW DFT in our DFT code, in r²SCAN, PBEsol and LAK (the meta-GGA of Lebeda, Aschebrock and Kümmel), all on one structure. The junction's potential comes from a slab of 191 atoms, with about 15 Å or more of each crystal, k-points that span 38 Å or more, a Gaussian smearing of 0.1 eV and no search for lower electronic states. Each crystal's potential comes from a bulk run of its own. The plane waves fade out smoothly around 510 eV in r²SCAN, 480 eV in PBEsol and 570 eV in LAK. The conductance per area, G, is averaged over the electrons' energies at 300 K, with the atoms at rest, and is summed over 100 inequivalent k-points in r²SCAN, on a fixed mesh of 14×14. With G₁ and G₂ the perfect crystals' ballistic conductances, the specific resistance is 1/G − (1/G₁ + 1/G₂)/2, a formula that takes the arriving electrons' directions to be randomised. 1 fΩ m² is 10⁻¹⁵ Ω m².", "adhesion": "The work of separation is the least that was found for a cut at the join, with the foreign atoms free to take any place on either face, so a fast crack may need more. The leads' atoms only relax after each such move, though that can rebuild a face. None comes from or goes to the bulk on parting, so the faces keep any vacancies of the join. The potentials relaxed 740 partings, and r²SCAN their best 6. Those came from two independent searches, whose works agreed within 0.01 J/m². They tried other places for the foreign atoms only in cuts that ran among them or within about a plane of the nearest, though then from any depth, and only relaxed the other cuts. Each half keeps the stack's plane lattice, and was shaken and relaxed by r²SCAN, with no other search for reconstructions. The energies are single points with 28 k-points and 0.15 eV of smearing, extrapolated to none, each with a search for lower electronic states, which tries other magnetic orders in r²SCAN only. PBEsol and RPBE use r²SCAN's structures, scaled evenly to their own mean volume of the two leads."}, "checks_and_errors": {"resistance": "This method missed its lab check. On sharp joins of 27 pairs of elemental metals, the main method differed from the resistances measured in cold, mostly sputtered multilayers by a factor of 1.8 on average, with 16 too high, and several off by over threefold. A magnet counted by a quarter of the sum of its two spins' resistances. Without the 4 pairs that mix most in those samples the mean factor was 1.6. Where two pairs' measurements differ by over 75%, it ordered them rightly 83% of the time. Through a layer of h-BN it was many orders of magnitude under the one measurement, whose transferred sheet may not have been in clean contact. We found no usable measurement for a conducting liner, a residue or a compound's join. As a second code, SIESTA with TBtrans repeated 88 of our smaller junctions in PBEsol, on the same structures and by the same formula. Of those, 53 had a liner or residue, and 81 were drawn at random. It gave no result on 2 more. It hadn't finished 2 more. Our DFT code's whole resistance differed from SIESTA's by a median 1.9%, and by at most 17%.", "adhesion": "Works of adhesion missed our lab check, on 12 similar pairs, nearly all with Cu. Clean cells at 0 K differed from the measurements, most of which were made hot, by 99% of their size on average (10 too high).", "our_tests_of_these_stacks": "In 12 stacks, longer leads with refined k-points moved the resistance by under 4%, but by 9% through graphene. In eight, denser k-points moved the work by under 1%. The structure is far less sure. Nearly tied forms have differed twofold in resistance. In ten such joins a repeat of 1.6 to 2 times the area, with nearly the same amount, changed the resistance by a median 11% and by up to 33%. It changed the work by a median 11% and by up to 43%, except that the weakest join's doubled. Those changes include any misses of the searches. In 12 drawn at random, a search of twice the effort from another seed ended over 0.01 J/m² lower twice and higher twice, by up to 0.09 J/m² (about 4% of a typical work). ", "limits": "A join with foreign atoms is in the lowest form that was found with the conductors' faces free to rearrange, and not as a process would leave it. Leads of one conductor are aligned or twinned, so their clean join has no ordinary grain boundary and little or no resistance, whereas two conductors' has its own. The repeat is too small for wide islands. Semilocal functionals can make an oxide or a halide conduct too well."}, "layers_in_r²SCAN": {"lower CuAl2": {"crystal": "θ phase", "surface_cells": 3, "principal_strains_in_the_plane_percent": [0.0, 0.0], "strain_along_the_normal_percent": 0.0}, "N": {"atoms": {"N": 2}, "atoms_per_nm2": 3.3, "range_of_their_heights_A": 0.0}, "upper CuAl2": {"crystal": "θ phase", "surface_cells": 3, "principal_strains_in_the_plane_percent": [0.0, 0.0], "strain_along_the_normal_percent": 0.0, "least_angle_between_its_closest_rows_and_those_of_the_crystal_below_deg": 0}, "the_conductor's_atoms_at_the_join_beyond_two_perfect_faces": 0}, "resistance": {"by_method": {"r²SCAN": {"specific_resistance_fOhm_m2": 0.863, "conductance_per_fOhm_m2": 0.505, "perfect_crystal's_ballistic_conductance_per_fOhm_m2": 0.895, "percent_of_channels_reflected": 43.6, "change_in_the_resistance_on_every_other_k_point_percent": 2.3}, "PBEsol": {"specific_resistance_fOhm_m2": 0.816, "conductance_per_fOhm_m2": 0.5265, "perfect_crystal's_ballistic_conductance_per_fOhm_m2": 0.923, "percent_of_channels_reflected": 43.0, "change_in_the_resistance_on_every_other_k_point_percent": 2.7}, "LAK": {"specific_resistance_fOhm_m2": 0.887, "conductance_per_fOhm_m2": 0.4944, "perfect_crystal's_ballistic_conductance_per_fOhm_m2": 0.88, "percent_of_channels_reflected": 43.8, "change_in_the_resistance_on_every_other_k_point_percent": 2.1}}, "range_across_methods_as_percent_of_their_mean": 8.3, "what_it_adds_to_a_via_of_10_by_10_nm_in_r²SCAN_ohm": 8.63}, "adhesion": {"the weakest cut": {"work_of_separation_J_m2": {"r²SCAN": 2.39, "PBEsol": 2.58, "RPBE": 1.93}, "N_atoms_on_each_half": {"lower": 0, "upper": 2}, "outer_layers_of_each_relaxed_half_ending_at_its_face": {"lower": "3 Al / 6 Al / 3 Al / 6 Cu + 3 Al", "upper": "3 Al / 6 Cu / 3 Al / 6 Al + 2 N"}, "work_functions_of_the_parted_faces_in_r²SCAN_eV": {"lower half": 4.38, "upper half": 4.3}}}, "other_low_forms": [{"r²SCAN_energy_over_the_given_form_J_m2": 0.031, "r²SCAN_specific_resistance_fOhm_m2": 0.604}, {"r²SCAN_energy_over_the_given_form_J_m2": 0.037, "r²SCAN_specific_resistance_fOhm_m2": 0.647}], "with_copper_for_comparison": {"Cu(111) | about 3 N atoms per nm² | Cu(111)": {"specific_resistance_fOhm_m2": {"r²SCAN": 0.542, "PBEsol": 0.532, "LAK": 0.56}, "work_of_separation_J_m2": {"r²SCAN": 2.88, "PBEsol": 3.02, "RPBE": 1.98}}}, "bonds_and_charges_in_r²SCAN": {"N": {"its_atoms": {"N": {"atoms": 2}}, "their_neighbours": {"N-Al": {"shortest_A": 1.86, "within_2.3_A": {"for_each_atom": 4.0, "mean_A": 1.88}}, "N-Cu": {"shortest_A": 3.12}}, "the_leads'_atoms_that_it_touches_beyond_that_range": {"Al": {"atoms": 8}}}, "the leads' deeper relaxed planes": {"lower CuAl2": {"Al": {"atoms": 12}, "Cu": {"atoms": 6}}, "upper CuAl2": {"Al": {"atoms": 13}, "Cu": {"atoms": 6}}}}, "notes": ["From the bottom up, the repeat's layers of atoms around the N are 3 Al / 6 Cu / 3 Al / 6 Al + 2 N / 3 Al / 6 Cu / 3 Al, with 0.9, 0.7, 1.5, 1.5, 0.7 and 0.9 Å between their mean heights. The plane there that the fewest bonds between the leads' atoms cross has 86% as many as in the lower crystal, counting a bond as fading from 2.63 to 2.94 Å."], "structure": {"about": "The relaxed slab. Its first 21 atoms and its next 27 are perfect crystal, which the lower and the upper lead continue.", "cell_A": [[8.3567, 0.0, 0.0], [-4.0468, 7.3115, 0.0], [0.0, 0.0, 36.0]], "atoms_A": [["Al", 5.603, 0.054, 10.744], ["Al", -2.666, 4.929, 10.744], ["Al", 1.469, 2.492, 10.744], ["Al", 2.85, 0.109, 9.392], ["Al", 2.937, 4.983, 9.392], ["Al", -1.285, 2.546, 9.392], ["Al", 4.222, 2.437, 9.392], ["Al", 0.0, 0.0, 9.392], ["Al", 0.088, 4.874, 9.392], ["Al", 1.469, 2.492, 8.041], ["Al", 5.603, 0.054, 8.041], ["Al", -2.666, 4.929, 8.041], ["Cu", 1.425, 0.054, 7.27], ["Cu", 1.513, 4.929, 7.27], ["Cu", 5.647, 2.492, 7.27], ["Cu", -0.555, 6.147, 7.27], ["Cu", 3.58, 3.71, 7.27], ["Cu", -0.642, 1.273, 7.27], ["Al", 3.536, 1.273, 6.5], ["Al", 3.624, 6.147, 6.5], ["Al", -0.599, 3.71, 6.5], ["Cu", -0.556, 6.162, 24.334], ["Cu", 3.579, 3.725, 24.334], ["Cu", -0.644, 1.288, 24.334], ["Cu", 1.424, 0.069, 24.334], ["Cu", 1.511, 4.944, 24.334], ["Cu", 5.646, 2.507, 24.334], ["Al", 1.467, 2.507, 25.105], ["Al", 5.602, 0.069, 25.105], ["Al", -2.667, 4.944, 25.105], ["Al", 4.221, 2.452, 26.456], ["Al", -0.001, 0.015, 26.456], ["Al", 0.087, 4.889, 26.456], ["Al", 2.848, 0.124, 26.456], ["Al", 2.936, 4.998, 26.456], ["Al", -1.286, 2.561, 26.456], ["Al", 5.602, 0.069, 27.808], ["Al", -2.667, 4.944, 27.808], ["Al", 1.467, 2.507, 27.808], ["Cu", 1.511, 4.944, 28.578], ["Cu", 5.646, 2.507, 28.578], ["Cu", 1.424, 0.069, 28.578], ["Cu", -0.556, 6.162, 28.578], ["Cu", 3.579, 3.725, 28.578], ["Cu", -0.644, 1.288, 28.578], ["Al", 3.535, 1.288, 29.348], ["Al", 3.622, 6.162, 29.348], ["Al", -0.6, 3.725, 29.348], ["Al", 5.599, 0.062, 16.359], ["Al", -2.659, 4.929, 16.388], ["Al", 1.526, 2.463, 16.53], ["Cu", 1.617, 4.933, 15.8], ["Cu", 5.762, 2.535, 15.714], ["Cu", 1.554, 0.09, 15.707], ["Cu", 3.616, 3.587, 15.707], ["Cu", -0.591, 1.187, 15.8], ["Cu", -0.533, 6.032, 15.714], ["Al", 3.668, 6.126, 14.876], ["Al", -0.478, 3.644, 14.947], ["Al", 3.59, 1.245, 14.818], ["Al", 0.906, 6.18, 13.623], ["Al", 5.025, 3.759, 13.594], ["Al", 0.8, 1.32, 13.606], ["Al", 6.328, 1.202, 13.624], ["Al", -1.962, 6.081, 13.595], ["Al", 2.172, 3.648, 13.607], ["Al", 3.531, 1.276, 12.182], ["Al", 3.617, 6.152, 12.214], ["Al", -0.593, 3.707, 12.241], ["Cu", -0.548, 6.148, 11.506], ["Cu", 3.583, 3.719, 11.497], ["Cu", -0.64, 1.279, 11.499], ["Cu", 1.509, 4.924, 11.499], ["Cu", 5.65, 2.486, 11.506], ["Cu", 1.42, 0.048, 11.497], ["Al", 0.208, 4.757, 17.919], ["Al", 4.438, 2.45, 17.92], ["Al", 0.224, 0.065, 17.919], ["Al", -1.117, 2.509, 17.918], ["Al", -1.097, 7.236, 17.918], ["Al", 2.995, 4.766, 17.918], ["Al", 1.525, 2.467, 19.308], ["Al", 5.599, 0.067, 19.48], ["Al", -2.659, 4.934, 19.452], ["Cu", 1.554, 0.095, 20.13], ["Cu", 1.617, 4.938, 20.037], ["Cu", 5.762, 2.54, 20.124], ["Cu", -0.592, 1.191, 20.038], ["Cu", -0.533, 6.037, 20.124], ["Cu", 3.615, 3.591, 20.131], ["Al", -0.479, 3.649, 20.894], ["Al", 3.59, 1.251, 21.02], ["Al", 3.668, 6.131, 20.964], ["Al", 2.169, 3.659, 22.23], ["Al", 6.326, 1.212, 22.216], ["Al", -1.964, 6.091, 22.244], ["Al", 0.797, 1.331, 22.229], ["Al", 0.903, 6.19, 22.215], ["Al", 5.024, 3.769, 22.243], ["Al", 3.532, 1.29, 23.657], ["Al", 3.618, 6.165, 23.627], ["Al", -0.594, 3.721, 23.604], ["N", 4.686, 0.602, 17.919], ["N", 4.742, 5.495, 17.919]]}, "run_times": ["r²SCAN relaxation of a bulk crystal, in our DFT code (6 atoms): 16 s on 16 vCPUs (AMD EPYC).", "r²SCAN relaxation of the bulk crystals on their common plane lattice, in our DFT code (6 atoms): 40 s on 16 vCPUs (AMD EPYC).", "search for the stack's forms with the learned potentials PET-MAD-XS and PET-MAD, 4 runs (104 atoms): 1,267 to 1,796 s each on 16 vCPUs (AMD EPYC, Intel Xeon).", "r²SCAN relaxation of the stack, in our DFT code, 13 runs (104 to 107 atoms): 82 to 350 s each on 16 vCPUs (AMD EPYC, Intel Xeon).", "r²SCAN single point of a strained bulk crystal, in our DFT code (6 atoms): 45 s on 16 vCPUs (AMD EPYC).", "r²SCAN single point, in our DFT code, 5 runs (48 to 104 atoms): 346 to 1,611 s each on 16 vCPUs (AMD EPYC, Intel Xeon).", "search for the weakest cut with the learned potentials PET-MAD-XS and PET-MAD, 2 runs (104 atoms): 157 to 265 s each on 16 vCPUs (AMD EPYC).", "r²SCAN relaxation of one of the parted halves, in our DFT code, 12 runs (48 to 56 atoms): 35 to 143 s each on 16 vCPUs (AMD EPYC, Intel Xeon).", "PBEsol relaxation of a bulk crystal, in our DFT code (6 atoms): 12 s on 16 vCPUs (AMD EPYC).", "PBEsol single point, in our DFT code, 3 runs (48 to 104 atoms): 134 to 978 s each on 16 vCPUs (AMD EPYC, Intel Xeon).", "RPBE relaxation of a bulk crystal, in our DFT code (6 atoms): 21 s on 16 vCPUs (AMD EPYC).", "RPBE single point, in our DFT code, 3 runs (48 to 104 atoms): 211 to 517 s each on 16 vCPUs (Intel Xeon).", "r²SCAN transmission in our DFT code, 3 runs (191 atoms): 1,405 to 1,656 s each on 32 vCPUs (AMD EPYC 9755).", "PBEsol transmission in our DFT code (191 atoms): 640 s on 32 vCPUs (AMD EPYC).", "LAK transmission in our DFT code (191 atoms): 776 s on 32 vCPUs (AMD EPYC)."]}